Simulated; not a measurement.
{"formula": "YF3", "space_group": "Pnma", "property": "a structure, formation energy and energy above competing phases from up to four learned potentials", "method": {"name": "a look by learned potentials, starting from the crystal as relaxed in r²SCAN", "program": "UPET 0.3.1; MACE 0.3.16; ASE 3.30", "run_in": "the learned potential PET-MAD", "as_run": ["Learned potentials relaxed the crystal again, with its symmetry kept, so the structure and all values here come from their relaxations and not from DFT's. They give no moments and no gap. This is PET-MAD's structure."], "in_general": "Up to four learned potentials, and not DFT, relax the crystal, its elements and its likeliest competing phases: PET-MAD 1.6 and PET-OMATPES, which learned r²SCAN, and PET-OMat and MACE-MPA-0, which learned PBE. The first that suits it gives the values. None has dispersion or tells magnetic orders apart. For nine in ten dense, nonmagnetic crystals, volume was within 1% of r²SCAN's, and energy above competing phases within 25 meV per atom. ASE relaxes each structure, and our own scripts compare their energies. A gas is taken as a solid, with a fixed correction to r²SCAN's gas in the potentials that learned that functional."}, "notes": ["potential | learned from | space group | volume (Å³ per atom) | formation energy (eV per atom) | height above the lowest mixture (meV per atom) | height above the formula's lowest other listed structure (meV per atom)", "Fixed settings of the potentials' relaxations of a crystal and its competing phases, unless a run says otherwise: BFGS moves the atoms and the cell together, in steps of up to 0.15 Å, until the forces are under 0.003 eV/Å or ten energies in a row lie within 0.04 meV per atom. It stops after 300 steps, or fewer in a cell of over 20 atoms, and has then settled only if its energy moved by under 2 meV per atom in the last fifth of those steps."], "values": {"volume_in_a_learned_potential_at_its_own_relaxed_structure_in_Å³_per_atom": 12.02, "formation_energy_in_a_learned_potential_at_its_own_relaxed_structures_in_eV_per_atom": -4.507, "energy_above_competing_phases_in_a_learned_potential_at_its_own_relaxed_structures_in_meV_per_atom": -1103}, "structure": {"cell": {"a": 6.378, "b": 6.862, "c": 4.375}, "sites": [["Y", "4c", 0.1311, 0.25, 0.0621], ["F", "4c", 0.4775, 0.25, 0.912], ["F", "8d", 0.1653, 0.5632, 0.8798]], "relaxed_in": "r²SCAN", "starting_structure": "a measured one from the Crystallography Open Database"}, "notes_on_the_results": {"notes": ["Learned potentials relaxed the crystal again, with its symmetry kept, so the structure and all values here come from their relaxations and not from DFT's. They give no moments and no gap. This is PET-MAD's structure.", "Relaxed YF₃: space group Pnma, 16 atoms in the primitive cell, 12.02 Å³ per atom, 5.04 g/cm³", "{\"group\": \"Pnma\", \"cell\": {\"a\": 6.4, \"b\": 6.879, \"c\": 4.368}, \"sites\": [[\"Y\", \"4c\", 0.132, 0.25, 0.0605], [\"F\", \"4c\", 0.4783, 0.25, 0.9135], [\"F\", \"8d\", 0.165, 0.5638, 0.8812]]}", "Neighbours: Y has 9 F at 2.29 to 2.50 Å. F1 has 3 Y (1 at 2.29, 1 at 2.31 and 1 at 2.50 Å). F2 has 3 Y (1 at 2.30 and 2 at 2.31 Å). The shortest Y–Y distance is 3.60 Å.", "PET-MAD | r²SCAN | Pnma | 12.02 | −4.507 | −1103 | −23", "PET-OMATPES | r²SCAN | Pnma | 11.94 | −4.504 | −1039 | −25", "PET-OMat | PBE | Pnma | 12.89 | −4.120 | −908 | −40", "MACE-MPA-0 | PBE | Pnma | 13.08 | −4.083 | −899 | −36", "Each potential's energies are on its own scale. It relaxed the elements too, and the listed phases that were likeliest to compete: one compound of another formula and 2 other structures of this formula. In PET-MAD the energy above these competing phases is −1103 meV per atom, which is the height above the mixture.", "In each potential, the lowest mixture is 95% Y₄F₁₅ (structure by analogy, space group R-3c) and 5% elemental Y (space group P6_3/mmc), by atoms. In each potential, the formula's lowest other listed structure is YF₃ (from the Materials Project, space group P-3c1).", "The two that learned r²SCAN differ by over 40 meV per atom in a height, although their atoms are arranged alike, so at least one of them is far off here.", "Relaxing the crystal took 13 steps in PET-MAD, 14 steps in PET-OMATPES (from PET-MAD's result), 27 steps in PET-OMat and 30 steps in MACE-MPA-0."]}, "run_times": {"this_calculation": ["The learned potentials MACE-MPA-0, PET-MAD, PET-OMat and PET-OMATPES, relaxation in each, 8 runs: from 20 s (2 atoms) to 58 s (38 atoms) on 4 vCPUs (AMD EPYC), summing to 4.8 min."]}}